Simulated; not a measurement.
{"formula": "Ba3SrNb2O9", "space_group": "P6_3/m", "property": "orbital make-up of the electronic states", "method": {"name": "r²SCAN, with Löwdin's projections of the states", "program": "our DFT code", "known_error": "In our tests on 61 crystals, our DFT code and VASP agreed within 0.05 eV on a centre and 1 point on a share nine times in ten, but another choice of orbitals often changes a share by 10 to 60% of itself, and typically moves a centre by 0.1 eV, or by 0.3 for an early metal's d and 0.7 for a metal's p."}, "notes": ["Our DFT code projects the states on free atoms' orbitals, made orthogonal by Löwdin's method, and our own script averages over energy, so counts and shares are approximate.", "A shell's centre is the mean energy of the middle 80% of its filled states, over all its element's atoms, and its marks are the means around their 10% and 90% points. Its count includes its share of the bonds, so a formally empty shell has one too.", "What a shell has below the lowest energy that is counted, as in the 2s bands of N, O and F, is left out, so its count can be short.", "Energies are from the valence-band top, and states are counted down to −12 eV, or −17 for Ba 5p. A shell may have gaps between its marks, so its centre is a mean and needn't be a level. Weight in a distant band can pull a mark far out, and the centre too.", "The shares of the highest filled and the lowest empty state are means over any states that are degenerate with them. Those within 0.3 eV can differ, since a flatter band nearby can outweigh that state.", "The rest of the states lies in shells that aren't named, such as most elements' outer s, or in no orbital, as between the atoms. Most metals' empty p shells aren't projected on, so their neighbours' counts and shares take in part of that weight.", "The empty d shells of Ba and Sr are projected on for the shares, and not for the counts.", "The d shells of Ba and Sr are wide enough to take in part of the neighbours' states, so their weight in the filled states can be too high.", "These states are calculated without spin–orbit coupling, which would split Ba 5p.", "The remaining notes are on the crystal's structure and ground state.", "In a wide-gap oxide of Ti, V, Nb, Ta, Mo or W, the gap in r²SCAN is typically 0 to 15% below the measured edge of absorption, by our tests."], "structure": {"cell": {"a": 6.077, "c": 15.499}, "sites": [["Ba", "2a", 0, 0, 0.25], ["Ba", "4f", "1/3", "2/3", 0.122], ["Sr", "2b", 0, 0, 0], ["Nb", "4f", "1/3", "2/3", 0.654], ["O", "6h", 0.4754, 0.0425, 0.25], ["O", "12i", 0.1156, 0.354, 0.5993]], "relaxed_in": "r²SCAN", "starting_structure": "a measured one from the Crystallography Open Database"}, "values": {"filled_shells": {"Ba 5p": {"electrons_per_atom": 5.9, "centre_eV": -10.7, "lower_mark_eV": -10.9, "upper_mark_eV": -10.0}, "Nb 4d": {"electrons_per_atom": 2.6, "centre_eV": -3.11, "lower_mark_eV": -3.6, "upper_mark_eV": -2.3}, "O 2p": {"electrons_per_atom": 5.1, "centre_eV": -1.68, "lower_mark_eV": -3.4, "upper_mark_eV": -0.3}}, "shares_within_0.3_eV_of_the_valence_band_top_percent": {"O 2p": 93, "Ba 5d": 3, "the rest": 3}, "shares_within_0.3_eV_of_the_conduction_band_bottom_percent": {"Nb 4d": 58, "O 2p": 21, "Ba 5d": 10, "Sr 4d": 5, "the rest": 6}, "shares_of_the_highest_filled_state_percent": {"O 2p": 96, "Ba 5d": 2, "the rest": 2}, "shares_of_the_lowest_empty_state_percent": {"Nb 4d": 56, "O 2p": 24, "Ba 5d": 6, "Sr 4d": 5, "the rest": 9}}, "ground_state": {"method": "r²SCAN", "program": "our DFT code", "energy_above_hull_meV_per_atom": 0, "magnetic_order": "none"}, "notes_on_the_results": {"notes": ["The highest energy at which Ba 5p holds most of the states is −10.41 eV, and the next band begins 6.65 eV above that."]}, "run_times": {"this_property": ["Our DFT code, r²SCAN single point with density of states, 2 runs (30 atoms, 75 k-points, 484-point k-mesh for the density of states): 36 to 41 s each on 16 vCPUs (AMD EPYC).", "Of these, the runs added for the analysis of the shells (methods run: r²SCAN) used 9.6 vCPU-minutes.", "Of these, the runs added for the analysis of the band edges (methods run: r²SCAN) used 11 vCPU-minutes.", "A calculation may also rest on runs that weren't added for it."]}}